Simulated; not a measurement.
{"formula": "ZnPuO4", "space_group": "Pnc2", "property": "magnetic ground state among collinear orders", "method": {"name": "r²SCAN+U (U = 1 eV on Pu)", "program": "dft", "known_error": "Our tests don't give its error for the magnetic order of a compound of Np or Pu, and it can choose the wrong order, or give one to a crystal that really has none."}, "notes": ["The moments are spins alone, and a site's is that within a sphere whose radius is about 0.4 of its atom's shortest bond.", "A label such as O1 counts that element's sites, in the structure's order.", "The values with spin–orbit coupling rest on a further run, with no atom moved and the spins started along c. All the others leave it out. A small change in an actinide's spin doesn't show that the coupling matters little.", "The moments on plutonium are the spins alone, without the orbital moment, which opposes the spin and is usually as large or larger. The real moments on plutonium, and their order, may be quite different, or they may vanish."], "caution": "Some of these results are doubtful; see the notes after them.", "values": {"magnetic_order": "ferromagnetic", "kind_of_order_is_decided_in_this_method": true, "net_moment_μB_per_formula_unit": 2.0, "magnetisation_T": 0.3, "site_moments_μB": {"Pu": 1.89, "O1": -0.12, "O2": -0.09}, "with_spin_orbit": {"sizes_of_spin_moments_μB": {"Pu": 1.72}, "net_spin_moment_μB_per_formula_unit": 1.87}, "without_it_on_the_same_k_points": {"sizes_of_spin_moments_μB": {"Pu": 1.89}, "net_spin_moment_μB_per_formula_unit": 2.0}, "list_of_orders": [{"order": "parallel spins", "energy_meV_per_magnetic_atom": 0}, {"order": "spins opposed in none of the Pu–Pu pairs at 3.97 Å, half at 4.99 Å and none at 6.17 Å", "energy_meV_per_magnetic_atom": 0.5}, {"order": "spins opposed in 1/4 of the Pu–Pu pairs at 3.97 Å, 1/4 at 4.99 Å and half at 6.17 Å", "energy_meV_per_magnetic_atom": 6.3}, {"order": "spins opposed in half of the Pu–Pu pairs at 3.97 Å, half at 4.99 Å and none at 6.17 Å", "energy_meV_per_magnetic_atom": 12.1}, {"order": "spins opposed in all of the Pu–Pu pairs at 3.97 Å, none at 4.99 Å and none at 6.17 Å", "energy_meV_per_magnetic_atom": 24}]}, "structure": {"cell": {"a": 4.991, "b": 4.987, "c": 6.168}, "sites": [["Zn", "2a", 0, 0, 0], ["Pu", "2b", 0.5, 0, 0.3358], ["O", "4c", 0.2085, 0.2297, 0.3194], ["O", "4c", 0.3086, 0.7224, 0.5723]], "relaxed_in": "r²SCAN+U (U = 1 eV on Pu)", "starting_structure": "a calculated one from the Alexandria database"}, "ground_state": {"method": "r²SCAN+U", "program": "dft", "energy_above_hull_meV_per_atom": 129}, "notes_on_the_results": {"notes": ["By their coarse meshes of k-points, the list's energies can be several meV off.", "This is the lowest state found from 12 collinear starts. The list's distances and energies, per Pu, are from rougher runs with fewer k-points, on the structure relaxed from parallel spins. With the full k-points, and relaxed only where that promised a gain, the best other state lies 0.5 meV per Pu higher. The list leaves out further states, from +12.3 up.", "The electrons with a U may settle in several states, and this is the lowest that a search found in this cell."]}}